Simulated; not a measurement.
{"formula": "Ce2Pa2O7", "space_group": "Fd-3m", "property": "orbital make-up of the electronic states", "method": {"name": "r²SCAN, with Löwdin's projections of the states", "program": "our DFT code", "known_error": "In our tests on 61 crystals, our DFT code and VASP agreed within 0.05 eV on a centre and 1 point on a share nine times in ten, but another choice of orbitals often changes a share by 10 to 60% of itself, and typically moves a centre by 0.1 eV, or by 0.3 for an early metal's d and 0.7 for a metal's p."}, "notes": ["Our DFT code projects the states on free atoms' orbitals, made orthogonal by Löwdin's method, and our own script averages over energy, so counts and shares are approximate.", "A shell's centre is the mean energy of the middle 80% of its filled states, over all its element's atoms, and its marks are the means around their 10% and 90% points. Its count includes its share of the bonds, so a formally empty shell has one too.", "What a shell has below the lowest energy that is counted, as in the 2s bands of N, O and F, is left out, so its count can be short.", "Energies are from the valence-band top, and states are counted down to −12 eV. A shell may have gaps between its marks, so its centre is a mean and needn't be a level. Weight in a distant band can pull a mark far out, and the centre too.", "In reality the 5f states of Pa are much changed by spin–orbit coupling and by correlation, which are left out, so their figures are only a rough guide.", "The shares of the highest filled and the lowest empty state are means over any states that are degenerate with them. Those within 0.3 eV can differ, since a flatter band nearby can outweigh that state.", "The rest of the states lies in shells that aren't named, such as most elements' outer s, or in no orbital, as between the atoms. Most metals' empty p shells aren't projected on, so their neighbours' counts and shares take in part of that weight.", "The d shells of Ce and Pa are wide enough to take in part of the neighbours' states, so their weight in the filled states can be too high.", "These states are calculated without spin–orbit coupling, which would split Ce 4f, and could mix or swap the make-up of the band edges.", "The remaining notes are on the crystal's structure and ground state.", "Few compounds of Pa have been made, so a missing competing phase is likelier than usual.", "r²SCAN leaves the 4f electron of trivalent Ce at the Fermi level, which can make an insulator a metal. A partly filled 4f shell has several states in r²SCAN, and a calculation can end in one that is up to 0.1 eV per atom above the lowest.", "The ground state's two gaps alone don't show whether spin–orbit coupling has inverted the bands.", "Beside the open 4f shell of trivalent Ce, Eu or Yb, the gap in r²SCAN usually opens at the 4f levels, and was 4 to 8 times too narrow in our tests on five oxides.", "With spin–orbit coupling a gap in r²SCAN is usually too narrow, unless the bands are inverted, so it needn't be nearer the real one than the gap without.", "r²SCAN can choose the wrong magnetic order, or give one to a crystal that really has none."], "values": {"filled_shells": {"Ce 5d": {"electrons_per_atom": 1.1, "centre_eV": -5.7, "lower_mark_eV": -6.8, "upper_mark_eV": -4.5}, "Ce 4f": {"electrons_per_atom": 1.2, "centre_eV": -0.67, "lower_mark_eV": -4.6, "upper_mark_eV": -0.1}, "Pa 6d": {"electrons_per_atom": 1.7, "centre_eV": -5.49, "lower_mark_eV": -7.1, "upper_mark_eV": -0.5}, "Pa 5f": {"electrons_per_atom": 1.6, "centre_eV": -3.53, "lower_mark_eV": -6.0, "upper_mark_eV": -0.2}, "O 2p": {"electrons_per_atom": 4.6, "centre_eV": -5.32, "lower_mark_eV": -6.8, "upper_mark_eV": -4.1}}, "shares_within_0.3_eV_of_the_valence_band_top_percent": {"Ce 4f": 66, "Pa 5f": 23, "Pa 6d": 6, "O 2p": 2, "the rest": 3}, "shares_within_0.3_eV_of_the_conduction_band_bottom_percent": {"Pa 5f": 75, "Ce 4f": 11, "Pa 6d": 6, "O 2p": 2, "Ce 5d": 2, "the rest": 3}, "shares_of_the_highest_filled_state_percent": {"Pa 5f": 94, "O 2p": 2, "Ce 4f": 1, "the rest": 3}, "shares_of_the_lowest_empty_state_percent": {"Pa 5f": 97, "Ce 5d": 1, "Ce 4f": 1, "O 2p": 1}}, "structure": {"origin_choice": 2, "cell": {"a": 11.035}, "sites": [["Ce", "16c", 0, 0, 0], ["Pa", "16d", 0.5, 0.5, 0.5], ["O", "8a", 0.125, 0.125, 0.125], ["O", "48f", 0.3976, 0.125, 0.125]], "relaxed_in": "r²SCAN", "starting_structure": "a calculated one from the Alexandria database"}, "ground_state": {"method": "r²SCAN", "program": "our DFT code", "energy_above_hull_meV_per_atom": 3, "magnetic_order": "antiferromagnetic"}, "run_times": {"this_property": ["Our DFT code, r²SCAN single point with density of states (22 atoms, 5×5×5 k-mesh, 9×9×9 k-mesh for the density of states, spin-polarised): 3.3 min on 16 vCPUs (Intel Xeon)."]}}